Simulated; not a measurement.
{"formula": "Y2Ti2O5Se2", "space_group": "I4/mmm", "property": "effective masses", "method": {"name": "r²SCAN without spin–orbit coupling or phonons, as the bare bands' conductivity masses, averaged over each edge's carriers at 300 K", "program": "The DFT code and BoltzTraP2 26.3.1"}, "notes": ["A carrier's mass is the harmonic mean over directions.", "The distance to the next band is the least at one k-point, among the states within 0.1 eV of the edge.", "Values are capped at 50 mₑ. A heavier mass is only rough, and the interpolation's noise can make it far too light.", "Coordinates of k are in the reciprocal axes of the conventional cell."], "caution": "Some of these results are doubtful; see the notes after them.", "structure": {"cell": {"a": 3.797, "c": 24.133}, "sites": [["Y", "4e", 0, 0, 0.3439], ["Ti", "4e", 0, 0, 0.0745], ["O", "2a", 0, 0, 0], ["O", "8g", 0, 0.5, 0.0936], ["Se", "4e", 0, 0, 0.201]], "relaxed_in": "r²SCAN", "starting_structure": "a calculated one from the Alexandria database"}, "values": {"electron_mass_mₑ": 0.92, "electron_masses_by_direction_mₑ": {"in the ab plane": 0.62, "along c": "over 50"}, "electron_density_of_states_mass_mₑ": 2.1, "effective_density_of_conduction_states_at_300_K_per_cm3": 7.4e+19, "conduction_bottom_at": "Γ", "distance_to_the_next_conduction_band_eV": 0.02, "hole_mass_mₑ": 0.75, "hole_masses_by_direction_mₑ": {"in the ab plane": 0.51, "along c": 26}, "hole_density_of_states_mass_mₑ": 2.4, "effective_density_of_valence_states_at_300_K_per_cm3": 9.6e+19, "valence_top_at": "zone-boundary point k = (0, 0, 1)", "distance_to_the_next_valence_band_eV": 0.0}, "ground_state": {"method": "r²SCAN", "program": "dft", "energy_above_hull_meV_per_atom": 0, "magnetic_order": "none"}, "notes_on_the_results": {"notes": ["Electrons, whose edge lies at Γ: 0.62 mₑ in the ab plane and over 33000 along c, with a harmonic mean of 0.92. Their density-of-states mass, with all bands and valleys, is 2.06 mₑ. At the edge's own wavevector, the next band lies 0.02 eV higher. Among the states within 0.1 eV of the edge, that vertical distance is no smaller.", "The valence band comes within 0.02 eV of its top at Γ too.", "Two bands meet at the valence top.", "The gap of these bands, 0.56 eV, is well under HSE06's with spin–orbit coupling, 1.14, so their edges may be other states than the real ones, or have other shapes.", "The remaining notes are on the crystal's structure and ground state.", "At its size, the gap in r²SCAN is typically 20 to 40% too narrow, by our tests, and can be under half the real one."], "on_the_method": {"known_error": "These bands' gap is far from HSE06's, which our tests don't cover, and a light band's mass can then be off by a factor of two or more."}}, "run_times": {"this_property": ["r²SCAN single point with band energies, 3 runs (11 atoms, 128 k-points): from 8 s (bands at 2 k-points) to 20 s (bands at 87 k-points) on 4 vCPUs (AMD EPYC), summing to 42 s.", "r²SCAN single point with band energies, 4 runs (11 atoms, 128 k-points): from 11 s (bands at 200 k-points) to 12 s (bands at 320 k-points) on 16 vCPUs (AMD EPYC), summing to 45 s.", "BoltzTraP2, band interpolation and Boltzmann transport (11 atoms, 5 bands, 558 irreducible k-points): 14 s on 4 vCPUs (AMD EPYC).", "Together these used 16 vCPU-minutes."]}}